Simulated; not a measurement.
{"formula": "Hf2Ni2InBi", "space_group": "I-42d", "property": "band gap", "method": {"name": "HSE06, without phonons or spin–orbit coupling, but for the values that name the coupling", "program": "dft", "known_error": "In our tests on eight compounds of Cr, Fe, Co or Ni without moments, HSE06's gap was always wider than the measured one, by 0.5 to 2.3 eV, about as much as it lay above plain r²SCAN's."}, "notes": ["The change that spin–orbit coupling makes to the gap is from HSE06 made self-consistent with it."], "values": {"band_gap_eV": 0.35, "gap_type": "direct", "valence_top_at": "Γ", "conduction_bottom_at": "Γ", "least_direct_gap_eV": 0.35, "band_gap_with_spin_orbit_eV": 0.32, "least_direct_gap_with_spin_orbit_eV": 0.32}, "structure": {"cell": {"a": 6.136, "c": 12.3}, "sites": [["Hf", "8c", 0, 0, 0.2438], ["Ni", "8d", 0.2511, 0.25, 0.125], ["In", "4a", 0, 0, 0], ["Bi", "4b", 0, 0, 0.5]], "relaxed_in": "r²SCAN", "starting_structure": "a calculated one from the Open Quantum Materials Database"}, "ground_state": {"method": "r²SCAN", "program": "dft", "energy_above_hull_meV_per_atom": 0, "band_gap_eV": 0.41, "band_gap_with_spin_orbit_eV": 0.36, "magnetic_order": "none"}, "notes_on_the_results": {"notes": ["The coupling changes the ground state's gap by at most a third, and on average narrows its direct gaps by under a third of the least one, so the bands are taken not to be inverted by it."]}, "run_times": {"this_property": ["HSE06 single point with band energies (12 atoms, 75 k-points, bands at 5 k-points): 54 s on 16 vCPUs (AMD EPYC).", "HSE06+SOC single point (12 atoms, 75 k-points): 4.3 min on 32 vCPUs (AMD EPYC).", "HSE06+SOC single point with band energies (12 atoms, 75 k-points, bands at 1 k-point): 4.1 min on 32 vCPUs (AMD EPYC).", "Together these used 4.7 vCPU-hours."]}}